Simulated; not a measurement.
{"formula": "TiZn3", "space_group": "Pm-3m", "property": "phonon-limited electrical resistivity", "method": {"name": "An attempt at harmonic phonons and their coupling to the electrons by linear response in r²SCAN, without spin–orbit coupling, and then at the Boltzmann equation, whose result our own script scales to the converged plasma energy", "program": "dft", "known_error": "In our tests it gave 0.35 to 1.6 times the measured resistivities of 37 compounds, and typically 0.85 times."}, "notes": ["The DFT code relaxed the crystal again in r²SCAN, where its volume is the same. Linear response gave its harmonic phonons and their coupling to the electrons, on a mesh that stands for a supercell 12 Å wide. The electrons' smearing of 0.4 eV, with which the phonons were calculated, can hide a weak charge-density wave. For the sums over the Fermi surface, the phonons and their coupling were interpolated onto a much denser mesh.", "Spin fluctuations are left out, and if they are strong here they would add to the resistivity."], "caution": "Some of these results are doubtful; see the notes after them.", "values": {"resistivity_300K_microohm_cm": null}, "structure": {"cell": {"a": 3.878}, "sites": [["Ti", "1a", 0, 0, 0], ["Zn", "3c", 0, 0.5, 0.5]], "relaxed_in": "r²SCAN", "starting_structure": "a measured one from the Crystallography Open Database"}, "ground_state": {"method": "r²SCAN", "program": "dft", "energy_above_hull_meV_per_atom": 1, "magnetic_order": "antiferromagnetic"}, "notes_on_the_results": {"notes": ["No value is given. The ground state has moments, which a run in PBEsol didn't keep, and this calculation is of the crystal without them.", "The run's numbers follow all the same. They may be far off.", "By the Boltzmann equation, phonons give a perfect crystal 18.4 μΩ cm at 300 K.", "Carriers, in r²SCAN: a plasma energy of 5.08 eV, 0.76 states per eV per atom at the Fermi level, and a root mean square speed of 0.43 × 10⁶ m/s. The density of states is averaged over much less than 0.1 eV, and a mean over that range differs from it.", "Scattering: λ = 0.36, and λ_tr = 0.43 with each collision counted by how much it turns the current. Half of λ_tr comes from phonons under 17.3 meV. The lifetime, by Drude's formula, is 10.3 fs.", "In μΩ cm, the resistivity is 1207 λ_tr over the square of the plasma energy in eV, times 0.95 for how fully 300 K excites the phonons, and times 0.97 for the rest: the current favours the states that scatter least, and the bands change within kT of the Fermi level. With only the temperature and the phonons' excitation changed, as in Ziman's formula, it rises by 0.370% per K at 300 K, and falls to 2.63 μΩ cm at 77 K, where that formula errs high. Half of the resistivity at 77 K comes from phonons under 14.5 meV.", "The mean free path, weighted by the current, is 5.42 nm. A square wire 8 nm wide along an edge of the cubic cell would have 27.0 μΩ cm, if its walls scatter every electron diffusely. Wires in other directions may differ: in our two tests on cubic metals, they gave up to 7% more in NiAl, and about twice as much in ReO₃.", "By Drude's formula, the resistivity is scaled from the plasma energy on the Fermi surface's mesh to the converged one. The mean free path isn't scaled, and its change with the mesh isn't given. With an eighth of the points on the mesh for the Fermi surface, the resistivity comes out within 1%, and the wire's differs by under 1%. The full mesh's density of states is within 3% of the converged one. The phonons' own mesh wasn't refined. The phonons were calculated directly at none of the wavevectors that would double the primitive cell, so an instability there could be missed.", "The remaining notes are on the crystal's structure and ground state.", "Only some starts reach its moments, and DFT often gives such a metal moments that the real one lacks, so this one's may not be real."]}, "run_times": {"this_property": ["r²SCAN single point (4 atoms, 256 k-points): 2 s on 4 vCPUs (AMD EPYC 9R45).", "r²SCAN relaxation, 2 runs (4 atoms, 2 steps): 5 s (686 k-points) and 10 s (3,456 k-points) on 4 vCPUs (Intel Xeon).", "r²SCAN DFPT electron–phonon coupling with its ground state, Boltzmann resistivity and Eliashberg equations (4 atoms, 9×9×9 k-mesh, 3×3×3 q-mesh, 26×26×26 fine k- and q-mesh): 8.1 min on 16 vCPUs (AMD EPYC).", "Together these used 2.2 vCPU-hours."]}}